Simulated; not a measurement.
{"formula": "AlN", "space_group": "P6_3mc", "property": "relaxed structure and ground state", "method": {"name": "r²SCAN", "program": "ABINIT 10.8.3", "in_general": "The crystal is relaxed with density functional theory in ABINIT, a plane-wave PAW code, using r²SCAN, a meta-GGA functional, with spin. DFT starts from a learned potential's guess (PET-MAD or PET-OMat) where that lies near the starting structure, and from the starting structure too where the guess goes far. A few collinear magnetic orders are tried wherever a moment survives, and the relaxation keeps the starting symmetry unless such an order lowers it. All this is at 0 K, for perfectly ordered crystals, without zero-point energy, spin–orbit coupling, a Hubbard U or long-range dispersion forces. ABINIT's PAW files are the JTH set, which was made with PBE.", "caveats": ["With this program's PAW files, the formation energies of some oxides, nitrides and fluorides lay 0.04 to 0.07 eV per atom from another program's in tests."]}, "values": {"volume_Å3_per_atom": 10.4, "density_g_per_cm3": 3.27, "formation_energy_eV_per_atom": -1.616, "band_gap_eV": 4.87, "least_direct_gap_eV": 4.87, "magnetic_order": "none"}, "structure": {"cell": {"a": 3.105, "c": 4.979}, "sites": [["Al", "2b", "1/3", "2/3", 0], ["N", "2b", "1/3", "2/3", 0.3815]], "relaxed_in": "r²SCAN", "starting_structure": "a measured one from the Crystallography Open Database", "before_relaxation": {"space_group": "P6_3mc", "cell": {"a": 3.111, "c": 4.978}, "sites": [["Al", "2b", "1/3", "2/3", 0], ["N", "2b", "1/3", "2/3", 0.385]]}}, "measured": ["Measured at an unlisted temperature: a = 3.111 Å and c = 4.978 Å (Wyckoff, Crystal Structures, volume 1, 1963; COD 9008860). The relaxed volume is 0.4% smaller. In the measured cell, the relaxed fractional coordinates put every atom within 0.01 Å of its measured place."], "notes_on_the_results": {"notes": ["Relaxed AlN: space group P6_3mc, 4 atoms in the primitive cell, 10.40 Å³ per atom, 3.27 g/cm³", "Neighbours: Al has 4 N (3 at 1.89 and 1 at 1.90 Å) [AlN₄ tetrahedron]. N has 4 Al (3 at 1.89 and 1 at 1.90 Å). The shortest Al–Al distance is 3.07 Å.", "Formation energy: −1.616 eV per atom, from fcc Al (space group Fm-3m) and N₂ molecules.", "Magnetism: no moments survive from a start with parallel spins.", "Band gap (r²SCAN): 4.87 eV, direct, at Γ."]}, "run_times": {"this_calculation": ["ABINIT, r²SCAN single point, 2 runs (4 atoms): 24 s (600 k-points) and 32 s (144 k-points, spin-polarised, light settings) on 16 vCPUs.", "The learned potential PET-OMat, finite-difference Hessian to precondition DFT's relaxation (4 atoms): 14 s on 4 vCPUs (AMD EPYC).", "ABINIT, r²SCAN relaxation (4 atoms, 144 k-points, 2 steps): 35 s on 16 vCPUs (Intel Xeon).", "ABINIT, r²SCAN single point with band energies (4 atoms, 320 k-points, bands at 132 k-points): 30 s on 16 vCPUs (Intel Xeon).", "Together these used 33 vCPU-minutes."]}}